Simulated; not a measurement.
{"formula": "Ba2TiSi2O8", "space_group": "P4bm", "property": "piezoelectric response", "method": {"name": "r²SCAN, from the Berry phases and stresses of strained cells, the Born charges and the vibrations at Γ, at 0 K", "program": "dft", "known_error": "In our tests of r²SCAN on three crystals like wurtzite, d₃₃ was 2 to 20% from the measured one, and a soft crystal's coefficients, or those whose electrons' and atoms' parts largely cancel, can be much further off."}, "notes": ["The coefficients are the independent ones of one domain, in Voigt's notation, with x along a and y in the plane of a and b. e is for a held strain, and d for a free crystal.", "The remaining notes are on the crystal's structure and ground state.", "In a wide-gap oxide of Ti, V, Nb, Ta, Mo or W, the gap in r²SCAN is typically 0 to 15% below the measured edge of absorption, by our tests."], "structure": {"cell": {"a": 8.552, "c": 5.214}, "sites": [["Ba", "4c", 0.1731, 0.6731, 0], ["Ti", "2a", 0, 0, 0.4595], ["Si", "4c", 0.3719, 0.8719, 0.483], ["O", "2a", 0, 0, 0.7832], ["O", "2b", 0.5, 0, 0.3673], ["O", "4c", 0.3736, 0.8736, 0.7883], ["O", "8d", 0.0772, 0.2073, 0.3516]], "relaxed_in": "r²SCAN", "starting_structure": "a measured one from the Crystallography Open Database"}, "values": {"largest_longitudinal_e_C_per_m2": 1.06, "largest_longitudinal_d_pC_per_N": 18.2, "largest_shear_d_pC_per_N": 43.9, "size_of_hydrostatic_d_pC_per_N": 5.6, "largest_longitudinal_g_mV_m_per_N": 137, "largest_thickness_coupling_k2_percent": 8.1, "largest_shear_thickness_coupling_k2_percent": 25.4, "largest_clamped_film_e31f_C_per_m2": 1.09, "largest_harvesting_figure_GPa": 9.4, "e_C_per_m2": {"e15": 1.12, "e31": 0.09, "e33": 0.65}, "d_pC_per_N": {"d15": 43.9, "d31": -1.0, "d33": 7.5}, "elastic_constants_GPa": {"C11": 197, "C12": 95.1, "C13": 50.3, "C33": 99.2, "C44": 25.6, "C66": 71.5}}, "measured": ["The measured piezoelectric coefficient d₃₃ is about 4 pC/N, by the IEEE standard method, on a single crystal (Manley et al., Nature Communications, 2018).", "Measured: C11 166 GPa (fresnoite, 298 K).", "Measured: C11 140 GPa (fresnoite, 298 K, constant electric field).", "Measured: C12 58 GPa (fresnoite, 298 K).", "Measured: C12 36 GPa (fresnoite, 298 K, constant electric field).", "Measured: C13 24 GPa (fresnoite, 298 K, constant electric field).", "Measured: C13 44 GPa (fresnoite, 298 K).", "Measured: C33 83 GPa (fresnoite, 298 K, constant electric field).", "Measured: C44 33 GPa (fresnoite, 298 K, constant electric field).", "Measured: C66 69.4 GPa (fresnoite, 298 K).", "Measured: C66 59 GPa (fresnoite, 298 K, constant electric field).", "Measured: piezoelectric coefficient d15 17.5 pC/N (fresnoite, single crystal).", "Measured: piezoelectric coefficient d15 28 pC/N (fresnoite, tetragonal, single crystal).", "Measured: piezoelectric coefficient d31 5.1 pC/N (fresnoite, tetragonal, single crystal).", "Measured: piezoelectric coefficient d33 12 pC/N (fresnoite, tetragonal, single crystal)."], "ground_state": {"method": "r²SCAN", "program": "dft", "energy_above_hull_meV_per_atom": 0, "magnetic_order": "none"}, "notes_on_the_results": {"notes": ["The longitudinal e is largest in size along any direction 47° from c, at +1.06 C/m². Of that, +0.21 comes from the electrons with the atoms held, and +0.85 from the atoms' shifts, to which the vibration at 58 cm⁻¹ (61% Ba and 28% O, by kinetic energy) gives +0.68.", "A plate's most nearly longitudinal thickness vibration has a coupling k² of up to 8.1%, with the plate's normal along (x, y, z) = (0.50, 0.00, 0.86). Along it, the static permittivity with the cell held is 10.2, and the stiffness against stretching is 106 GPa. A shear thickness vibration's k² is up to 25.4%, with the normal along any direction normal to c. Its motion is along (x, y, z) = (0.00, 0.00, 1.00) if the normal lies along x, with an e of 1.12 C/m² in size and a stiffness at zero field of 25.6 GPa. The static permittivity along that normal is 16.3.", "In a film that its substrate holds in the plane, the transverse coefficient e₃₁,f, which is the charge on its faces for a stretch in the plane, is up to 1.09 C/m² in size, with the film's normal along any direction 53° from c. With that normal, e₃₁,f is −1.09 C/m² for a stretch along (x, y, z) = (−0.60, 0.00, 0.80) if the normal lies between x and z, against −0.46 for one across that. Of the −1.09, −0.49 comes from the electrons with the atoms held, and −0.60 from the atoms' shifts, to which the vibration at 58 cm⁻¹ (61% Ba and 28% O, by kinetic energy) gives −1.05. The harvesting figure e₃₁,f²/ε is up to 9.4 GPa, with the normal along (x, y, z) = (0.49, 0.49, 0.72), where e₃₁,f is 1.06 C/m² in size and the film's relative permittivity is 13.5.", "In size, the largest longitudinal d is 18.2 pC/N, along any direction 51° from c. The largest voltage coefficient g of a plate with electrodes on its faces, which is d over the free crystal's permittivity, both along its normal, is 137 mV m/N, along any direction 36° from c. The largest shear coefficient of any cut is 43.9 pC/N in size, with the field along any direction normal to c, and the shear in a plane that contains the field. The hydrostatic coefficient, which is the polarisation that an equal pressure on all sides gives, is 5.6 pC/N in size. For a field along the polar axis, in whichever sense gives the larger result, the least of the three principal strain coefficients is −1.0 pC/N."]}, "run_times": {"this_property": ["r²SCAN DFPT Γ-point phonons, permittivity and Born charges with their ground state (26 atoms, 24 k-points): 7.0 min on 16 vCPUs (Intel Xeon).", "r²SCAN single point with Berry-phase polarisation, 5 runs (26 atoms, 45 k-points): 2.1 to 5.5 min each on 4 vCPUs (Intel Xeon), summing to 20 min.", "Together these used 3.2 vCPU-hours."]}}